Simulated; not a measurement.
{"formula": "Sr3CaY3Se8", "space_group": "R-3m", "property": "optical response and colour of a metal", "method": {"name": "r²SCAN+rVV10", "program": "dft", "known_error": "In our tests on 21 metals, its reflectance near 633 nm missed the measured one by 4 percentage points in the median, but by 19 to 28 in copper, TiN and AuAl₂, and in an earlier test by 38 in VN."}, "notes": ["The spectrum is that of independent particles, without local fields or spin–orbit coupling. The free electrons' damping isn't calculated, but taken as 0.1 eV. The transitions between bands are smeared by 0.1 eV, and their lifetimes, which would smooth peaks and dips, are left out.", "A reflectance is a flat surface's at normal incidence, and the colour is that of its mirror reflection in daylight. They and ε are means over polarisations. The film is free-standing and has that mean ε, and the sunlight is AM1.5G. The sphere is far smaller than the wavelength, and a value for a range is a mean over photon energy.", "The lowest plasmon is taken as the first energy at which ε₁ rises through zero with an ε₂ under 2, or under 5 if that zero is sharp. The strongest peak of energy loss can lie far higher."], "values": {"unscreened_plasma_energy_of_free_electrons_eV": 2.42, "least_unscreened_plasma_energy_over_polarisations_eV": 2.33, "polarisation_of_plasmon_and_onset": "none, as they are those of the mean ε", "lowest_plasmon_eV": 0.97, "interband_onset_eV": null, "width_of_clear_window_above_plasmon_eV": 0.14, "reflectance_percent": {"450 nm": 19, "550 nm": 16, "633 nm": 14, "650 nm": 13}, "permittivity_at_633_nm": {"ε1": 4.7, "ε2": 0.16}, "interband_ε2": {"0.5 eV": 0.19, "0.75 eV": 0.04, "1 eV": 0.22, "1.25 eV": 0.8, "1.5 eV": 0.3, "2 eV": 0.1, "3 eV": 0.33, "5 eV": 4.9}, "colour_CIELAB": {"L*": 47, "a*": 0, "b*": -7, "C*": 7}, "sunlight_absorbed_by_an_opaque_piece_percent": 79, "daylight_through_a_10_nm_film_percent": 91, "width_of_hyperbolic_range_eV": 0.0, "absorption_of_a_small_sphere_in_water_um2_per_um3": {"400 to 700 nm": 0.8, "700 to 1350 nm": 3.7}, "mean_interband_ε2_from_800_to_2500_nm": 0.36}, "structure": {"cell": {"a": 8.318, "c": 21.102}, "sites": [["Sr", "9d", 0.5, 0, 0.5], ["Ca", "3a", 0, 0, 0], ["Y", "9e", 0.5, 0, 0], ["Se", "6c", 0, 0, 0.2564], ["Se", "18h", 0.1629, 0.8371, 0.5899]], "relaxed_in": "r²SCAN+rVV10", "starting_structure": "a calculated one from the Alexandria database"}, "ground_state": {"method": "r²SCAN+rVV10", "program": "dft", "energy_above_hull_meV_per_atom": 46, "magnetic_order": "none"}, "notes_on_the_results": {"notes": ["The free electrons' plasma energy is 2.42 eV (2.5 across c and 2.3 along c). With the transitions between bands, the lowest plasmon lies at 0.97 eV, where the mean ε₁ rises through zero and ε₂, with the free electrons' part, is 0.76. By axis, the lowest plasmons are: 0.97 eV across c and 0.96 eV along c.", "Up to 8 eV, the mean ε₂ of the transitions between bands has local peaks of 1.0 at 1.2 eV, 0.37 at 2.3 eV, 7.8 at 3.9 eV and 7.8 at 6.0 eV. It is already over 1 at 0.3 eV, the lowest energy that is looked at, so no onset is given. But it falls under 1 higher up. Counting only energies below 5 eV, it stays there longest from 1.21 eV, and that stretch ends at 3.17 eV. It stays under 1 from the plasmon up to 1.11 eV, which is a clear window of 0.14 eV.", "Between 0.5 and 5 eV, a small sphere of it in water absorbs with its most prominent peak at 0.80 eV, where its cross-section for each volume is 69 μm² per μm³ and ε is −3.6 + 1.2i for the polarisation that absorbs most. The sphere's plasmon needs ε₁ near −3.5 and a small ε₂.", "From 7.07 eV to 8 eV, the highest that is looked at, ε₁ is negative for one polarisation and positive for another. But to count as hyperbolic it has to be larger in size than ε₂ in both, and no such range is 0.05 eV wide. Within that stretch it comes nearest at 7.48 eV, where ε is −1.6 + 5.4i across c and 0.59 + 5.8i along c.", "The remaining notes are on the crystal's structure and ground state.", "The ground state's Fermi level lies about 0.6 eV above a gap of about 1.6 eV, with 1 electron between them for every 15 atoms."]}, "run_times": {"this_property": ["r²SCAN+rVV10 single point with independent-particle optics (15 atoms, 162 k-points, 81-point k-mesh for the optics, 253 bands, k·p interpolation between the k-points): 36 s on 16 vCPUs (AMD EPYC)."]}}